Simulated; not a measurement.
{"formula": "HfNiAs", "space_group": "P-6m2", "property": "relaxed structure and formation energy", "method": {"name": "r²SCAN", "program": "dft", "known_error": "On compounds other than oxides and halides in our tests, it missed measured formation enthalpies by 0.06 eV per atom and volumes by 1.6% on average. Its competing phases and elements may have used any of our builds. Put on one zero, their energies agreed within 0.13 meV per atom in nine of ten, but about one magnetic run in fifty ended in another state."}, "notes": ["A learned potential took the relaxation's first steps, and DFT finished it. No distortion of lower symmetry was looked for, except any that an order of spins or orbitals brings, so the crystal may be unstable against one.", "The values with spin–orbit coupling rest on a further run, with no atom moved. All the others leave it out.", "The hull is built from a list of measured and predicted phases of these elements, in the same method. Most of those were relaxed by a learned potential and then loosely by DFT, which in a few left the potential's cell as it was.", "In our tests the cohesive energies of 22 transition metals missed by 0.4 eV per atom on average, and a compound carries its elements' errors in proportion.", "The states at the Fermi level are averaged over about 0.1 eV.", "The formation energy is relative to hcp Hf, ferromagnetic fcc Ni and black As (not its usual form)."], "values": {"formation_energy_eV_per_atom": -0.841, "energy_above_hull_meV_per_atom": 27, "cohesive_energy_eV_per_atom": 5.47, "band_gap_eV": 0.0, "states_at_fermi_level_per_eV_per_atom": 0.59, "unenhanced_sommerfeld_coefficient_mJ_per_K2_per_mol_of_atoms": 1.38, "density_g_per_cm3": 11.09, "volume_Å3_per_atom": 15.57, "magnetic_order": "none", "formation_energy_with_spin_orbit_eV_per_atom": -0.837, "band_gap_with_spin_orbit_eV": 0.0, "states_at_fermi_level_with_spin_orbit_per_eV_per_atom": 0.59, "dimensions_of_bonding": 3, "is_polar": false, "nearest_neighbours_Å": {"Ni–As": 2.24, "Hf–Ni": 2.87}, "neighbours": {"Hf": "6 Ni at 2.87 Å, 6 As at 2.87 Å and 2 Hf at 3.59 Å [HfAs₆ trigonal prism]", "Ni": "3 As at 2.24 Å and 6 Hf at 2.87 Å [NiAs₃ trigonal plane]", "As": "3 Ni at 2.24 Å and 6 Hf at 2.87 Å"}, "shortest_distances_of_other_pairs_Å": {"Ni–Ni": 3.59}, "lowest_mixture_of_other_formulas": [{"formula": "Hf2NiAs2", "space_group": "P6_3/mmc", "share_of_atoms": 0.625, "formation_energy_eV_per_atom": -0.97, "structure_is_by_analogy": true}, {"formula": "Hf3Ni7As4", "space_group": "C2/m", "share_of_atoms": 0.292, "formation_energy_eV_per_atom": -0.669, "structure_is_by_analogy": true}, {"formula": "HfNi3", "space_group": "R-3m", "share_of_atoms": 0.083, "formation_energy_eV_per_atom": -0.498, "structure_is_from": "the Materials Project"}], "energy_above_that_mixture_meV_per_atom": 2}, "structure": {"cell": {"a": 3.878, "c": 3.586}, "sites": [["Hf", "1a", 0, 0, 0], ["Ni", "1d", "1/3", "2/3", 0.5], ["As", "1f", "2/3", "1/3", 0.5]], "relaxed_in": "r²SCAN", "before_relaxation": {"source": "a calculated one from the Alexandria database", "space_group": "P-6m2", "cell": {"a": 3.922, "c": 3.572}, "sites": [["Hf", "1a", 0, 0, 0], ["Ni", "1d", "1/3", "2/3", 0.5], ["As", "1f", "2/3", "1/3", 0.5]]}}, "notes_on_the_results": {"notes": ["Through its 6 As, Hf shares faces with 2 Hf, edges with 6 Hf and 6 Ni, and corners with 12 Hf (Hf–As–Hf 134°) and 6 Ni. Through its 3 As, Ni shares edges with 6 Hf, and corners with 6 Hf and 6 Ni (Ni–As–Ni 120°).", "The crystal lies 27 meV per atom above another structure of this formula, one from Alexandria in space group P6_3/mmc. That structure has a formation energy of −0.868 eV per atom and 15.5 Å³ per atom, and is listed with 12 atoms in its primitive cell. On its own mesh of k-points, that structure's gap is zero in r²SCAN.", "No lower state came from starting with parallel or opposed spins."]}, "run_times": {"relaxation_and_ground_state": ["The learned potential PET-OMat, first guess at the structure, which DFT may not use (3 atoms): 6 s on 4 vCPUs (AMD EPYC).", "r²SCAN single point, 9 runs: from 8 s (3 atoms, 810 k-points, light settings) to 37 s (6 atoms, 500 k-points, spin-polarised, light settings) on 4 vCPUs (Intel Xeon), summing to 2.7 min.", "r²SCAN relaxation (3 atoms, 1,100 k-points, 5 steps): 18 s on 4 vCPUs (Intel Xeon).", "r²SCAN relaxation (3 atoms, 5,491 k-points, 4 steps): 20 s on 16 vCPUs (Intel Xeon).", "r²SCAN single point with band energies (3 atoms, 1,100 k-points, bands at 350 k-points): 21 s on 4 vCPUs (Intel Xeon).", "r²SCAN single point with density of states (3 atoms, 3,600 k-points): 29 s on 4 vCPUs (Intel Xeon).", "r²SCAN+SOC single point with density of states (3 atoms, 3,600 k-points): 26 s on 16 vCPUs (Intel Xeon).", "Together these used 28 vCPU-minutes."]}}